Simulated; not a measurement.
{"formula": "Ta2O5", "space_group": "C2/c", "property": "point defect", "of": {"defect": "As on Ta's site"}, "method": {"name": "HSE06 supercell at one k-point, with the atoms relaxed from where r²SCAN left them after a search in PBEsol, and corrected for its size, with r²SCAN's changes of energy in a larger supercell of 168 atoms", "program": "VASP 6.6.1, with our DFT code for the band gap and the permittivities, and pydefect 0.10.1 for the correction", "known_error": "This sort of defect wasn't checked systematically, but donors' levels deeper than 0.1 eV were 0.3 eV from measured ones on average, and anion vacancies' 0.5 eV; it binds localised holes less deeply than our study in r²SCAN, by up to 2 eV in the widest gaps; those tests had no larger supercell and no relaxation in the hybrid. This method failed a later check on impurities of many sorts, though it would have passed without the cases in Ge. It missed 11 of 52 measured levels, and we allowed at most a fifth. With each missed one put at a band edge, it was off by 17% of the gap on average, and a guess of mid-gap by 24%. That leaves out 54 more, which it hadn't settled or hadn't been run for. Of the 33 in hosts other than Ge it missed 2, and was off by 9%, against that guess's 24%."}, "notes": ["Charges from +2 to −2 were calculated, in a supercell of 70 atoms whose images lie 9.7 Å apart. There, at one mean-value k-point, away from Γ, VASP relaxed 46 defect structures with PBEsol, and then, with r²SCAN, the best at each charge that the defect held. A relaxation stops, often at its first step in the second functional, once it is predicted to gain under 4 meV more in the first or 8 meV in the second, and that gain is counted. One that runs out of steps may have up to 50 meV left. The size correction (after Kumagai and Oba) uses a static permittivity of 20 to 47 by axis.", "An electron that might trap itself beside it wasn't sought. This As has no valence electron left to give once the defect's charge is 0, so at +2 the further holes are on the host's atoms. Only the nearest neighbours are listed, so longer bonds may be left out.", "The remaining notes are on the crystal's structure and ground state.", "In a wide-gap oxide of Ti, V, Nb, Ta, Mo or W, the gap in r²SCAN is typically 0 to 15% below the measured edge of absorption, by our tests."], "caution": "Some of these results are doubtful; see the notes after them.", "structure": {"cell": {"a": 12.82, "b": 4.867, "c": 5.534, "beta": 103.83}, "sites": [["Ta", "8f", 0.1403, 0.2463, 0.2653], ["O", "4e", 0, 0.1032, 0.25], ["O", "8f", 0.1103, 0.4452, 0.975], ["O", "8f", 0.2049, 0.0707, 0.6276]], "relaxed_in": "r²SCAN", "starting_structure": "a calculated one from the Open Quantum Materials Database"}, "values": {"host_band_gap_eV": 4.7, "stable_charges": [2, 1, 0, -2], "transition_levels": [{"charges": "+2/+1", "above_valence_band_eV": 0.56, "below_conduction_band_eV": 4.14}, {"charges": "+1/0", "above_valence_band_eV": 0.86, "below_conduction_band_eV": 3.84}, {"charges": "0/-2", "above_valence_band_eV": 3.03, "below_conduction_band_eV": 1.68}], "capture_of_a_carrier": {"charge_before": 1, "captures": "electron", "zero_phonon_line_eV": 3.84, "relaxation_energy_eV": 1.61, "mean_phonon_energy_meV": 54, "huang_rhys_factor": 29.7, "classical_barrier_to_nonradiative_capture_eV": 0.78, "emission_peak_if_radiative_eV": 2.23, "emission_width_at_300_K_eV": 0.79}}, "ground_state": {"method": "r²SCAN", "program": "our DFT code", "energy_above_hull_meV_per_atom": 0, "magnetic_order": "none"}, "notes_on_the_results": {"notes": ["VASP then relaxed the perfect cell and six of the defect's structures in HSE06, on the same lattice. The perfect cell's atoms moved by up to 0.04 Å, which gained 0.08 eV, and the defect's structures were given the same moves beforehand. The valence-band top is the perfect cell's highest level, moved by r²SCAN's step from its k-point to the true top. The gap of 4.70 eV is HSE06's by our DFT code on r²SCAN's structure, plus the 0.01 eV by which relaxing widened it at the cell's k-point. These values leave out spin–orbit coupling, which narrows the ground state's gap by 0.04 eV.", "With r²SCAN, VASP also relaxed the states that are stable or nearly so in a larger supercell, of 168 atoms whose images lie 12.8 Å apart, and corrected them likewise. That changed their energies by +0.17 eV at +2, −0.02 eV at +1, 0.00 eV at 0, +0.03 eV at −1 and +0.08 eV at −2. HSE06 wasn't run in that cell, and its energies at those charges are given the same changes.", "As the Fermi level rises through the gap, the defect's charge goes from +2 to +1, then 0, then −2. (+2/+1) lies 0.56 eV above the valence-band top and 4.14 eV below the conduction-band bottom. (+1/0) lies 0.86 eV above the valence-band top and 3.84 eV below the conduction-band bottom. (0/−2) lies 3.03 eV above the valence-band top and 1.68 eV below the conduction-band bottom. It takes more than one electron at once (negative U), and there the charge −1 lies 0.51 eV higher.", "Counting from the valence-band top, the study from r²SCAN's energies, in HSE06's gap of 4.69 eV on r²SCAN's structure, has (+2/+1) unsettled at 0.32 eV; (+1/0) at 0.84 eV; (0/−2) at 3.04 eV. That study's energy at a charge of +1 isn't plain r²SCAN's, whose self-interaction tends to spread a carrier. The trapped hole's energy is taken from its orbital, as calculated in the same structure without that carrier.", "At a charge of 0, it has 6 O at 1.76 to 1.93 Å, where Ta had 6 O at 1.83 to 2.15 Å. At a charge of +1, with one unpaired electron and 80% of the atoms' spin on one O, it has 6 O at 1.81 to 1.93 Å, where Ta had 6 O at 1.83 to 2.15 Å. At a charge of −2, it has 3 O at 1.77 to 1.88 Å, where Ta had 6 O at 1.83 to 2.15 Å (of which 3 O are now 2.45 to 2.54 Å away). At a charge of +2, it has 6 O at 1.72 to 2.11 Å, where Ta had 6 O at 1.83 to 2.15 Å, and one O atom has moved 0.7 Å off its site, and two O have formed a bond of 1.50 Å.", "The defect's own relaxation in HSE06 gained 0.05 eV at +2, 0.33 eV at +1, 0.01 eV at 0, 0.04 eV at −1 and 0.01 eV at −2. With self-interaction taken out, the study in r²SCAN traps a hole 0.84 eV from the valence-band top, at a charge of +1. Methods can differ by half an eV or more on such a carrier, even on one structure.", "At a charge of +1 the defect can capture an electron from the conduction-band bottom, which frees 3.84 eV. The atoms then move, by 3.8 amu^½ Å in mass-weighted distance, and give 1.61 eV to phonons, so the emission peaks at 2.23 eV. Of that relaxation, 0.34 eV is the correction for the cell's size, mostly for the ions' polarisation beyond it. The motion and its forces are only those within the cell. By the forces that set off that motion, the phonons' mean energy is 54 meV, and so the Huang–Rhys factor is 30. That makes the band 0.70 eV wide at half its height in the cold, and 0.79 eV at 300 K. The two states' parabolas cross 0.78 eV up, which is the classical barrier to capture without light. Any error in HSE06's gap passes into these energies. Stiff modes rule the phonons' mean energy, so the Huang–Rhys factor is a lower bound. In our one test, HSE06 put the emission of C in GaN 0.6 eV too low.", "In the study in r²SCAN, the last hole at a charge of +2 is bound hardly more deeply, if at all, than one that traps itself in the perfect crystal, which gains 0.51 eV with its self-interaction avoided. So it may belong or pass to the host, and that charge may not be stable. In such a compound of Ta, HSE06's gap may be too wide as well as too narrow, and the levels' depths err with it.", "The functionals r²SCAN, HSE06 and DD-RSH-CAM agree that this defect can turn positive (a donor level) or negative (an acceptor level), and that it is stable at a charge of +2, +1, 0 and −2. A level counts here however deep it is, and needn't dope the crystal. Of the levels that can be compared, (+1/0) differs most: r²SCAN, HSE06 and DD-RSH-CAM put it 18%, 18% and 33% of the way up their gaps, and differ by 15% of the gap. Levels that aren't settled in r²SCAN are left out of this comparison, and the functionals may differ more on those. These results aren't independent: each hybrid starts from r²SCAN's structures and spins and tries no other charge, and r²SCAN takes HSE06's band edges.", "Across a series of dopants on Ta's site in this crystal, r²SCAN, HSE06 and DD-RSH-CAM mostly agree on the trend of the levels that all three give as values. Among 12 dopants, 37 pairs of those levels have the same charges and lie at least 5% of the gap apart in some functional, and all three put 31 of these pairs in the same order. That leaves out any level that one of them doesn't settle, on which they may agree less. On whether a dopant can turn positive, negative, both or neither anywhere in the gap, they agree for 11 of the 12 whose stable charges all three give."]}, "run_times": {"this_property": ["Our DFT code, r²SCAN single point (14 atoms, 60 k-points): 4 s on 4 vCPUs (AMD EPYC).", "Our DFT code, HSE06 single point with band energies (14 atoms, 36 k-points, bands at 7 k-points): 61 s on 16 vCPUs (AMD EPYC).", "Our DFT code, r²SCAN single point with band energies (14 atoms, 120 k-points, bands at 4 k-points): 8 s on 4 vCPUs (AMD EPYC).", "Our DFT code, r²SCAN DFPT Γ-point phonons, permittivity and Born charges with their ground state (14 atoms, 60 k-points, further k-points of its own for the field's response): 23 s on 16 vCPUs (AMD EPYC).", "pydefect, finite-size charge corrections, 65 runs: 1 to 4 s each on 4 vCPUs (AMD EPYC), summing to 1.9 min.", "Its runs, timed or not, include those on the perfect crystal, and the semilocal search for the defect's structures."]}}